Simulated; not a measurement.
{"formula": "Ca2GaSbO6", "space_group": "P2_1/c", "property": "band gap under pressure", "method": {"name": "r²SCAN, from cells of slightly less and more volume with the shape and atoms relaxed, at 0 K", "program": "dft", "known_error": "In our tests of r²SCAN on nine mostly stiff crystals without moments, the gap's dE/d ln V was on average 1.0 eV from the measured one and its dE/dP 7 meV per GPa, though a soft crystal's error per GPa can be many times that."}, "notes": ["The slopes leave out spin–orbit coupling, which can change them.", "The remaining notes are on the crystal's structure and ground state.", "The gap in r²SCAN is typically 20 to 30% too narrow, by our tests."], "structure": {"cell": {"a": 5.403, "b": 5.51, "c": 9.382, "beta": 124.98}, "sites": [["Ca", "4e", 0.2378, 0.0476, 0.7492], ["Ga", "2a", 0, 0, 0], ["Sb", "2d", 0.5, 0, 0.5], ["O", "4e", 0.1601, 0.2058, 0.4551], ["O", "4e", 0.2505, 0.7072, 0.454], ["O", "4e", 0.3372, 0.0256, 0.25]], "relaxed_in": "r²SCAN", "starting_structure": "a calculated one from the Alexandria database"}, "values": {"gap_slope_with_pressure_meV_per_GPa": 60.1, "gap_slope_with_log_volume_eV": -10.5, "least_direct_gap_slope_with_log_volume_eV": -11.0, "hydrostatic_bulk_modulus_GPa": 175}, "ground_state": {"method": "r²SCAN", "program": "dft", "energy_above_hull_meV_per_atom": 0, "band_gap_eV": 3.28, "band_gap_with_spin_orbit_eV": 3.29, "magnetic_order": "none"}, "notes_on_the_results": {"notes": ["With 2% less and more volume (steps of 0.02 in ln V), and the shape and atoms relaxed, the pressure changes by +3.65 and −3.34 GPa, which is a bulk modulus of 175 GPa. Each 1% of volume changes a by 0.34%, b by 0.33% and c by 0.34%, and the angles too.", "The r²SCAN gap changes by +213 meV when squeezed and by −206 meV when stretched, so dE/d ln V is −10.49 eV and dE/dP is 60.1 meV per GPa.", "The least direct gap changes by +225 meV when squeezed and by −217 meV when stretched, so its dE/d ln V is −11.05 eV and its dE/dP is 63.2 meV per GPa."]}, "run_times": {"this_property": ["r²SCAN relaxation in a fixed cell, 9 runs (20 atoms, 200 k-points): from 15 s (1 step) to 23 s (4 steps) on 16 vCPUs (AMD EPYC), summing to 2.8 min.", "r²SCAN single point with band energies, 3 runs (20 atoms, 36 k-points): from 8 s (bands at 69 k-points) to 9 s (bands at 67 k-points) on 16 vCPUs (AMD EPYC), summing to 26 s.", "Together these used 52 vCPU-minutes."]}}